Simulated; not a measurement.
{"formula": "Nb13Pt3", "space_group": "Amm2", "property": "plasma frequency and Fermi velocity", "method": {"name": "r²SCAN", "program": "The DFT code and BoltzTraP2 26.3.1", "known_error": "In our tests on 28 metals, its plasma frequencies missed the measured ones by 13% in the median and were mostly too high, most of all in the magnets Fe and FeSn, at 1.7 and 2.6 times the measured."}, "notes": ["BoltzTraP2 interpolated the bands from 838 irreducible k-points. The sums over the Fermi surface are at 300 K, without spin–orbit coupling. The plasma frequency is Drude's, unscreened. All electrons are taken to have one mean free path λ, which isn't calculated. Correlations that make electrons heavier are left out."], "caution": "The crystal's structure or ground state is in some doubt; see the notes after the results.", "values": {"plasma_frequency_eV": 3.88, "rms_fermi_velocity_1e5_m_per_s": 3.4, "resistivity_times_mean_free_path_1e-16_ohm_m2": 12.5, "lowest_plasma_frequency_eV": 3.57, "highest_plasma_frequency_eV": 4.07, "resistivity_times_mean_free_path_along_best_axis_1e-16_ohm_m2": 11.3, "resistivity_times_mean_free_path_along_worst_axis_1e-16_ohm_m2": 15.2}, "structure": {"cell": {"a": 6.668, "b": 9.209, "c": 9.084}, "sites": [["Nb", "2a", 0, 0, 0], ["Nb", "2a", 0, 0, 0.4916], ["Nb", "2b", 0.5, 0, 0.5028], ["Nb", "4c", 0.2484, 0, 0.745], ["Nb", "4d", 0, 0.2461, 0.7458], ["Nb", "4e", 0.5, 0.2441, 0.2431], ["Nb", "8f", 0.2495, 0.2489, 0.9983], ["Pt", "2b", 0.5, 0, 0.9819], ["Pt", "4c", 0.2538, 0, 0.2537]], "relaxed_in": "r²SCAN", "starting_structure": "a calculated one from the Alexandria database"}, "ground_state": {"method": "r²SCAN", "program": "dft", "energy_above_hull_meV_per_atom": 92, "magnetic_order": "none"}, "notes_on_the_results": {"notes": ["The plasma frequency is 4.07 eV along b, 3.97 along c and 3.57 along a, with a root mean square of 3.88. On their own k-mesh, these sums have 0.87 states per eV and atom at the Fermi level.", "The resistivity times λ is 11.3 × 10⁻¹⁶ Ω m² along c, 11.8 along b and 15.2 along a, with a harmonic mean of 12.5.", "The remaining notes are on the crystal's structure and ground state.", "The crystal lies 92 meV per atom above another structure of this formula, one from our own calculations in space group Fm-3."]}, "run_times": {"this_property": ["r²SCAN single point with band energies, 8 runs (16 atoms, 144 k-points): from 13 s (bands at 54 k-points) to 71 s (bands at 320 k-points) on 16 vCPUs, summing to 6.0 min.", "BoltzTraP2, band interpolation and Boltzmann transport, 4 runs (16 atoms, 14 bands): from 3 s (54 irreducible k-points) to 7 s (838 irreducible k-points) on 4 vCPUs (Intel Xeon), summing to 18 s.", "Together these used 98 vCPU-minutes."]}}